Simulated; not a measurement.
{"formula": "V2CP", "space_group": "P6_3/mmc", "property": "surface energy and work function", "of": {"face": "(0 0 0 1)", "termination": "half a plane of P, with V at 1.64 Å beneath it as cut"}, "method": {"name": "r²SCAN on a slab", "program": "dft", "known_error": "In our r²SCAN tests, work functions were 0.2 eV too low on average and up to 0.7 (37 faces of 16 crystals), and five elements' mean surface energies within 21% of measurement; compounds' are untested."}, "notes": ["The surface stress is rough: in our test on one face of a metal, it went from 0.8 to 1.9 N/m with the mesh and the thickness.", "The cut leaves half of one plane on each side, and a face that ends in a whole plane can have very different values.", "The cut breaks 36.8 V–P (2.41 Å) and 12.3 V–V (3.28 Å) bonds per nm², for the two new faces together.", "The slab is bare and stoichiometric. A learned potential (PET-OMat) chose its cut and starting positions, from which r²SCAN relaxed it. A reconstruction may have been missed, and no other thickness was tried."], "values": {"surface_energy_J_per_m2": 2.11, "work_function_eV": 5.59, "tensile_surface_stress_averaged_over_directions_N_per_m": 4.4, "outer_atoms_move_out_from_slab_middle_A": {"P": 0.01}}, "structure": {"cell": {"a": 3.067, "c": 10.817}, "sites": [["V", "4f", "1/3", "2/3", 0.5984], ["C", "2a", 0, 0, 0], ["P", "2c", "1/3", "2/3", 0.25]], "relaxed_in": "r²SCAN", "starting_structure": "a calculated one from the Materials Project", "slab": {"atoms": 16, "thickness_A": 10.8, "surface_cell": {"a": 3.07, "b": 5.31, "gamma": 90.0}}}, "ground_state": {"method": "r²SCAN", "program": "dft", "energy_above_hull_meV_per_atom": 0, "magnetic_order": "none"}, "notes_on_the_results": {"notes": ["Another cut of this face gives 2.81 J/m², as the mean of its two sides."]}, "run_times": {"this_property": ["The learned potential PET-OMat, first guess at the structure, which DFT may not use (8 atoms): 8 s on 4 vCPUs (Intel Xeon).", "The learned potential PET-OMat, screening and relaxations of candidate slabs, 3 runs (at most 112 atoms): from 18 s (1 face) to 3.3 min (13 faces) on 16 vCPUs (AMD EPYC), summing to 4.4 min.", "r²SCAN relaxation in a fixed cell, 3 runs (cell with vacuum): from 15 s (16 atoms, 84 k-points, 4 steps) to 73 s (32 atoms, 48 k-points, 5 steps) on 16 vCPUs (AMD EPYC), summing to 2.1 min.", "r²SCAN relaxation in a fixed cell (8 atoms, 144 k-points, cell with vacuum, 4 steps): 15 s on 4 vCPUs (AMD EPYC).", "r²SCAN single point, 4 runs: from 18 s (16 atoms, 1,188 k-points) to 1.9 min (32 atoms, 90 k-points, cell with vacuum) on 16 vCPUs (AMD EPYC), summing to 3.1 min.", "r²SCAN single point, 4 runs (8 atoms): from 13 s (324 k-points, cell with vacuum) to 68 s (2,340 k-points) on 4 vCPUs (AMD EPYC), summing to 2.1 min.", "Together these used 2.7 vCPU-hours.", "These runs were for 4 cuts of its faces together."]}}